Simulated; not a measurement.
{"material": "amorphous Hf₀.₈Al₀.₂O₁.₉ on GaSb", "family": "amorphous insulators on silicon, germanium and other cubic channels", "design": {"channel": "GaSb", "host": "Hf", "guest": "Al", "share": 0.2, "nitrogen": 0}, "what": "one cell of amorphous Hf₀.₈Al₀.₂O₁.₉", "formula": "Al8Hf32O76", "method": "Quenched from the melt with the learned potential PET-MAD, which also gave the vibrations, and relaxed with its cell in r²SCAN (our DFT code). The gap with vibrations is from one snapshot, so its difference from the gap at rest is noisy. A gap is at Γ. It passes over one filled level for every 20 anions, and up to as many empty ones that are spread over fewer than ten atoms. The optical permittivity is from r²SCAN in VASP.", "check_against_measurements": {"summary": "This method failed its check, against internal photoemission from one group on 12 channels and photoemission from seven groups on silicon. Between channels, a change in the insulator's conduction edge over the channel's valence edge was 0.68 eV off (root mean square), where 0.5 was allowed and predicting no change gives 0.70. A change of insulator was 0.69 eV off for electrons, against 0.64, and 0.87 for holes, against 0.92. Without silica, both were about twice as far off as predicting no change. Against internal photoemission, the conduction edges of insulators other than silica lay 0.5 eV too low on silicon, on average, and 0.5 eV too high on germanium. Barriers for holes were 0.7 eV too high on average, and Al₂O₃'s and HfO₂'s on silicon 0.9 to 2.3 eV too high. Nine of the alloy channels weren't compared, SiGe among them. The channel's gap, which the barrier for electrons subtracts, is unchecked, as are the density, the permittivity and the bonds.", "properties": {}}, "caveats": ["By our own rule, a cell is partly crystallised if its cations' strongest Bragg peak is over half a perfect crystal's. Glassy ones have 0.15 to 0.4 of it, and some lie between.", "The hybrid's gaps of these glasses can miss those of real films by about 2 eV either way. Silica's is 9.9 eV against a measured 8.9 (Afanas'ev and Stesmans, 2000)."], "quench_ps": 13.8, "partly_crystallised": false, "density_g_cm3": 7.706, "optical_permittivity_zz": 3.814, "gap_ev": {"r2scan": 4.572, "hse06": 5.661, "dielectric_dependent_pbe0": 6.54, "dielectric_dependent_pbe0_with_vibrations": 6.411}, "cations": {"Al": {"anions_around": 4.0, "median_bond_angstrom": 1.783}, "Hf": {"anions_around": 6.156, "median_bond_angstrom": 2.097}}, "largest_force_left_ev_angstrom": 0.04, "structure_from_learned_potential": {"lattice_angstrom": [[11.543, 0.0, 0.0], [0.0, 11.543, 0.0], [0.0, 0.0, 11.543]], "sites_fractional": [["O", 0.6176, 0.1752, 0.3747], ["O", 0.8374, 0.0589, 0.441], ["O", 0.9571, 0.6347, 0.5778], ["O", 0.2634, 0.3309, 0.5524], ["Hf", 0.3152, 0.4878, 0.4803], ["Hf", 0.1702, 0.937, 0.5216], ["Al", 0.6304, 0.6424, 0.9143], ["Hf", 0.8222, 0.2771, 0.1111], ["O", 0.2165, 0.5628, 0.0105], ["O", 0.9041, 0.4398, 0.1598], ["O", 0.9949, 0.9082, 0.4807], ["Hf", 0.5058, 0.8924, 0.9136], ["O", 0.8452, 0.4313, 0.6891], ["O", 0.12, 0.4702, 0.217], ["Al", 0.7673, 0.152, 0.3431], ["Hf", 0.8792, 0.9093, 0.3426], ["Al", 0.696, 0.6835, 0.4464], ["O", 0.0713, 0.3265, 0.7838], ["O", 0.3103, 0.3764, 0.8276], ["Hf", 0.0743, 0.1657, 0.7361], ["O", 0.6245, 0.8835, 0.1734], ["Hf", 0.2086, 0.9821, 0.9714], ["O", 0.47, 0.7915, 0.0525], ["Hf", 0.3226, 0.2375, 0.9463], ["O", 0.0267, 0.6685, 0.3362], ["O", 0.8015, 0.9329, 0.6958], ["Hf", 0.4874, 0.5772, 0.2799], ["O", 0.6484, 0.6669, 0.295], ["O", 0.3987, 0.5781, 0.1285], ["O", 0.4622, 0.9434, 0.3784], ["O", 0.2337, 0.8119, 0.4131], ["O", 0.3446, 0.4511, 0.3066], ["O", 0.6983, 0.6491, 0.0577], ["Hf", 0.3826, 0.6167, 0.7659], ["O", 0.7597, 0.584, 0.8636], ["O", 0.385, 0.4924, 0.6448], ["O", 0.7705, 0.1665, 0.7633], ["O", 0.2898, 0.8964, 0.1151], ["O", 0.4283, 0.1965, 0.8005], ["Hf", 0.5005, 0.0813, 0.4703], ["Hf", 0.6395, 0.8396, 0.6686], ["Hf", 0.3527, 0.0371, 0.7347], ["O", 0.4248, 0.7491, 0.2854], ["Hf", 0.782, 0.0846, 0.6026], ["O", 0.9397, 0.1876, 0.6273], ["O", 0.9819, 0.4405, 0.4302], ["O", 0.8108, 0.7896, 0.4479], ["O", 0.9788, 0.5253, 0.8849], ["Hf", 0.6698, 0.0461, 0.1102], ["O", 0.1799, 0.043, 0.3692], ["Hf", 0.2758, 0.4466, 0.1349], ["Hf", 0.5016, 0.2503, 0.2298], ["Hf", 0.8258, 0.0303, 0.8766], ["O", 0.9658, 0.6577, 0.0865], ["O", 0.1258, 0.8119, 0.9702], ["O", 0.5235, 0.3441, 0.5512], ["O", 0.199, 0.5974, 0.7754], ["O", 0.8111, 0.1268, 0.0179], ["Hf", 0.8529, 0.5352, 0.0098], ["Al", 0.0338, 0.5761, 0.4628], ["O", 0.4099, 0.7302, 0.6439], ["Hf", 0.975, 0.8399, 0.0752], ["O", 0.7881, 0.3785, 0.9836], ["Hf", 0.3999, 0.3174, 0.6726], ["O", 0.8574, 0.8859, 0.9688], ["O", 0.7435, 0.2561, 0.5552], ["O", 0.3832, 0.0173, 0.9267], ["O", 0.5059, 0.5705, 0.8734], ["Hf", 0.1155, 0.0981, 0.2015], ["O", 0.0571, 0.0022, 0.0643], ["O", 0.1725, 0.1021, 0.5992], ["O", 0.4388, 0.6072, 0.444], ["Hf", 0.926, 0.8018, 0.61], ["Hf", 0.4103, 0.7874, 0.4755], ["O", 0.193, 0.3445, 0.0106], ["O", 0.2395, 0.127, 0.0869], ["Al", 0.8335, 0.2882, 0.6805], ["O", 0.1102, 0.8169, 0.6323], ["O", 0.6122, 0.7741, 0.8338], ["O", 0.6428, 0.992, 0.9455], ["O", 0.8194, 0.2897, 0.3109], ["Hf", 0.147, 0.4536, 0.874], ["Al", 0.0582, 0.6061, 0.1941], ["Hf", 0.8772, 0.5854, 0.7392], ["Al", 0.1308, 0.7837, 0.3078], ["Hf", 0.9983, 0.3561, 0.2889], ["Hf", 0.1454, 0.7662, 0.7971], ["O", 0.6993, 0.5357, 0.4798], ["O", 0.8392, 0.8098, 0.2008], ["O", 0.6258, 0.0113, 0.5709], ["O", 0.9858, 0.0534, 0.827], ["Hf", 0.3022, 0.7174, 0.0535], ["O", 0.9703, 0.7439, 0.7785], ["O", 0.1448, 0.2564, 0.3212], ["Hf", 0.2418, 0.1915, 0.4472], ["O", 0.5015, 0.0731, 0.1667], ["O", 0.038, 0.8991, 0.2534], ["O", 0.3418, 0.9388, 0.5693], ["O", 0.4018, 0.3133, 0.0999], ["O", 0.181, 0.5774, 0.4909], ["Al", 0.7013, 0.7486, 0.1749], ["O", 0.3923, 0.1507, 0.5896], ["O", 0.7655, 0.7146, 0.6602], ["O", 0.2131, 0.1365, 0.8522], ["O", 0.4967, 0.9386, 0.7426], ["Hf", 0.4472, 0.9006, 0.2025], ["O", 0.9836, 0.2081, 0.1742], ["O", 0.3923, 0.1883, 0.3595], ["Hf", 0.6588, 0.3763, 0.4544], ["O", 0.329, 0.7517, 0.8815], ["O", 0.5696, 0.4042, 0.2984], ["O", 0.5893, 0.7777, 0.5124], ["O", 0.1763, 0.7071, 0.1853], ["O", 0.6571, 0.2249, 0.1476], ["O", 0.7915, 0.0408, 0.2388], ["O", 0.2187, 0.9308, 0.7927]]}, "structure_after_r2scan": {"lattice_angstrom": [[11.573, 0.029, 0.006], [0.029, 11.639, 0.123], [0.006, 0.123, 11.429]], "sites_fractional": [["O", 0.6147, 0.1706, 0.3782], ["O", 0.8442, 0.0642, 0.4396], ["O", 0.956, 0.6354, 0.5763], ["O", 0.2689, 0.3275, 0.5516], ["Hf", 0.313, 0.4875, 0.4815], ["Hf", 0.1718, 0.9378, 0.5216], ["Al", 0.6305, 0.645, 0.9131], ["Hf", 0.821, 0.2797, 0.1131], ["O", 0.2104, 0.5609, 0.0156], ["O", 0.9113, 0.4379, 0.157], ["O", 0.997, 0.9063, 0.479], ["Hf", 0.5177, 0.899, 0.9132], ["O", 0.8478, 0.4305, 0.6894], ["O", 0.1211, 0.4713, 0.2231], ["Al", 0.7636, 0.1529, 0.3427], ["Hf", 0.8779, 0.9119, 0.3435], ["Al", 0.6924, 0.687, 0.4497], ["O", 0.0711, 0.3256, 0.7866], ["O", 0.3093, 0.3763, 0.8299], ["Hf", 0.0791, 0.1685, 0.7362], ["O", 0.6222, 0.8843, 0.1561], ["Hf", 0.207, 0.9815, 0.9696], ["O", 0.4656, 0.7922, 0.0442], ["Hf", 0.3223, 0.2387, 0.95], ["O", 0.0229, 0.6655, 0.3357], ["O", 0.8102, 0.9362, 0.6958], ["Hf", 0.4875, 0.5762, 0.2787], ["O", 0.6445, 0.6741, 0.2967], ["O", 0.398, 0.5744, 0.1272], ["O", 0.4702, 0.9346, 0.3713], ["O", 0.2311, 0.8116, 0.4139], ["O", 0.3474, 0.4478, 0.3091], ["O", 0.697, 0.6514, 0.0587], ["Hf", 0.3741, 0.6128, 0.7633], ["O", 0.7587, 0.585, 0.8633], ["O", 0.3842, 0.4893, 0.6449], ["O", 0.7775, 0.1689, 0.7603], ["O", 0.2874, 0.8942, 0.1136], ["O", 0.4305, 0.196, 0.807], ["Hf", 0.4964, 0.0684, 0.4715], ["Hf", 0.6489, 0.8436, 0.6689], ["Hf", 0.3545, 0.0381, 0.7372], ["O", 0.4201, 0.7466, 0.2766], ["Hf", 0.7849, 0.0872, 0.6002], ["O", 0.947, 0.1881, 0.6236], ["O", 0.9774, 0.4361, 0.4318], ["O", 0.8031, 0.797, 0.4506], ["O", 0.9755, 0.5202, 0.8891], ["Hf", 0.6691, 0.0508, 0.1072], ["O", 0.1768, 0.0448, 0.3699], ["Hf", 0.275, 0.4439, 0.1383], ["Hf", 0.5034, 0.2489, 0.233], ["Hf", 0.8314, 0.0369, 0.8782], ["O", 0.9627, 0.6594, 0.0874], ["O", 0.1212, 0.8158, 0.9687], ["O", 0.5293, 0.3495, 0.5542], ["O", 0.1912, 0.5919, 0.7741], ["O", 0.8138, 0.1323, 0.0191], ["Hf", 0.8499, 0.5379, 0.0134], ["Al", 0.0288, 0.5709, 0.4625], ["O", 0.377, 0.7277, 0.6369], ["Hf", 0.9747, 0.8408, 0.0771], ["O", 0.7751, 0.3867, 0.9926], ["Hf", 0.4059, 0.3162, 0.6742], ["O", 0.857, 0.8908, 0.9706], ["O", 0.7494, 0.2581, 0.5511], ["O", 0.3842, 0.0086, 0.9258], ["O", 0.5062, 0.5795, 0.8667], ["Hf", 0.1149, 0.0974, 0.2009], ["O", 0.0569, 0.0026, 0.0664], ["O", 0.1791, 0.1001, 0.6013], ["O", 0.4356, 0.6069, 0.4416], ["Hf", 0.9287, 0.8011, 0.612], ["Hf", 0.407, 0.7844, 0.4706], ["O", 0.1917, 0.343, 0.016], ["O", 0.2399, 0.1251, 0.0858], ["Al", 0.8418, 0.2889, 0.6748], ["O", 0.1096, 0.8206, 0.635], ["O", 0.6213, 0.7797, 0.8358], ["O", 0.6474, 0.0055, 0.9377], ["O", 0.8164, 0.2901, 0.3083], ["Hf", 0.1439, 0.4523, 0.8772], ["Al", 0.0584, 0.6053, 0.1929], ["Hf", 0.8779, 0.5829, 0.7403], ["Al", 0.1265, 0.7802, 0.3108], ["Hf", 0.0005, 0.3543, 0.2902], ["Hf", 0.1469, 0.7641, 0.7985], ["O", 0.6996, 0.539, 0.4793], ["O", 0.8367, 0.8125, 0.2028], ["O", 0.6319, 0.0087, 0.5689], ["O", 0.9929, 0.0584, 0.8326], ["Hf", 0.3013, 0.7146, 0.0553], ["O", 0.9719, 0.738, 0.78], ["O", 0.1499, 0.2588, 0.3205], ["Hf", 0.2445, 0.1906, 0.4476], ["O", 0.5013, 0.0742, 0.1637], ["O", 0.0359, 0.8961, 0.2546], ["O", 0.3494, 0.948, 0.5559], ["O", 0.4016, 0.3118, 0.1024], ["O", 0.1759, 0.5712, 0.4894], ["Al", 0.701, 0.7521, 0.1732], ["O", 0.4016, 0.1516, 0.5937], ["O", 0.7689, 0.7167, 0.6619], ["O", 0.2185, 0.1351, 0.8513], ["O", 0.4968, 0.9345, 0.7398], ["Hf", 0.4463, 0.9, 0.1953], ["O", 0.9837, 0.2073, 0.1786], ["O", 0.3932, 0.1797, 0.3597], ["Hf", 0.6624, 0.3805, 0.4541], ["O", 0.3154, 0.7382, 0.8812], ["O", 0.5716, 0.4049, 0.2979], ["O", 0.5829, 0.7715, 0.5237], ["O", 0.1735, 0.7075, 0.1865], ["O", 0.6574, 0.225, 0.1503], ["O", 0.7832, 0.0391, 0.2419], ["O", 0.2223, 0.9295, 0.791]]}, "run_times": ["r²SCAN and HSE06 on the channel's crystal in our DFT code (8 atoms): 64 s on 16 vCPUs (AMD EPYC).", "melt, quench and vibrations of the glass with PET-MAD, 6 runs (116 atoms): 1,861 to 2,797 s each on 4 vCPUs (AMD EPYC).", "r²SCAN relaxation of the glass in our DFT code, 6 runs (116 atoms): 190 to 754 s each on 16 vCPUs (AMD EPYC, Intel Xeon).", "levels of the glass in our DFT code, once with HSE06 and twice with dielectric-dependent PBE0, 6 runs (116 atoms): 586 to 992 s each on 16 vCPUs (AMD EPYC, Intel Xeon).", "melt and quench of the insulator on the channel with PET-MAD, 10 runs (245 atoms): 1,078 to 1,524 s each on 16 vCPUs (AMD EPYC).", "r²SCAN relaxation of the stack in our DFT code, 10 runs (245 atoms): 314 to 802 s each on 16 vCPUs (AMD EPYC, Intel Xeon)."]}